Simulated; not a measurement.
{"formula": "LaPaSi2O8", "space_group": "I-4m2", "property": "band gap", "method": {"name": "HSE06, without phonons or spin–orbit coupling, but for the values that name the coupling", "program": "dft", "known_error": "In our three tests on gaps that end in an empty f level, HSE06 without spin–orbit coupling lay 0 to 1.1 eV above the measured optical gap."}, "notes": ["The change that spin–orbit coupling makes to the gap is from HSE06 made self-consistent with it.", "Coordinates of k are in the reciprocal axes of the conventional cell.", "The remaining notes are on the crystal's structure and ground state.", "Few compounds of Pa have been made, so a missing competing phase is likelier than usual."], "structure": {"cell": {"a": 7.1, "c": 6.238}, "sites": [["La", "2a", 0, 0, 0], ["Pa", "2c", 0, 0.5, 0.25], ["Si", "2b", 0, 0, 0.5], ["Si", "2d", 0, 0.5, 0.75], ["O", "8i", 0.1857, 0, 0.6579], ["O", "8i", 0.3305, 0, 0.074]], "relaxed_in": "r²SCAN", "starting_structure": "a calculated one from the Alexandria database"}, "values": {"band_gap_eV": 4.55, "gap_type": "indirect, but nearly direct", "valence_top_at": "zone-boundary point k = (0.5, 0, 0.5)", "conduction_bottom_at": "zone-boundary point k = (0.5, 0.5, 0.5)", "least_direct_gap_eV": 4.57, "least_direct_gap_at": "zone-boundary point k = (0.5, 0, 0.5)", "band_gap_with_spin_orbit_eV": 4.35, "least_direct_gap_with_spin_orbit_eV": 4.36}, "ground_state": {"method": "r²SCAN", "program": "dft", "energy_above_hull_meV_per_atom": 48, "band_gap_eV": 3.18, "band_gap_with_spin_orbit_eV": 2.97, "magnetic_order": "none"}, "run_times": {"this_property": ["HSE06 single point with band energies, 2 runs (12 atoms): 16 s (32 k-points, bands at 1 k-point) and 17 s (3×3×3 k-mesh, bands at 3 k-points) on 16 vCPUs (Intel Xeon).", "HSE06+SOC single point with band energies (12 atoms, 3×3×3 k-mesh, bands at 3 k-points): 92 s on 16 vCPUs (Intel Xeon).", "Together these used 33 vCPU-minutes."]}}